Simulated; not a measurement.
{"formula": "NaTl2IrF6", "space_group": "Fm-3m", "property": "effective masses", "method": {"name": "r²SCAN without spin–orbit coupling or phonons, as the bare bands' conductivity masses, averaged over each edge's carriers at 300 K", "program": "The DFT code and BoltzTraP2 26.3.1"}, "notes": ["The distance to the next band is the least at one k-point, among the states within 0.1 eV of the edge.", "Spin–orbit coupling on its heavy atoms can change the masses markedly.", "The remaining notes are on the crystal's structure and ground state.", "In our tests on compounds of Rh, Ir, Pd, Pt or Au with oxygen or a halogen, the gap in r²SCAN was typically 30 to 50% narrower than HSE06's, which may itself be too wide.", "With spin–orbit coupling a gap in r²SCAN is usually too narrow, so it needn't be nearer the real one than the gap without."], "caution": "Some of these results are doubtful; see the notes after them.", "structure": {"cell": {"a": 8.518}, "sites": [["Na", "4a", 0, 0, 0], ["Tl", "8c", 0.25, 0.25, 0.25], ["Ir", "4b", 0.5, 0.5, 0.5], ["F", "24e", 0.2632, 0, 0]], "relaxed_in": "r²SCAN", "starting_structure": "a calculated one from the Alexandria database"}, "values": {"electron_mass_mₑ": 0.56, "electron_density_of_states_mass_mₑ": 1.2, "effective_density_of_conduction_states_at_300_K_per_cm3": 3.4e+19, "conduction_bottom_at": "X", "distance_to_the_next_conduction_band_eV": 0.99, "hole_mass_mₑ": 11, "hole_density_of_states_mass_mₑ": 33, "effective_density_of_valence_states_at_300_K_per_cm3": 4.7e+21, "valence_top_at": "W", "distance_to_the_next_valence_band_eV": 0.0}, "ground_state": {"method": "r²SCAN", "program": "dft", "energy_above_hull_meV_per_atom": 0, "magnetic_order": "none"}, "notes_on_the_results": {"notes": ["The valence band comes within 0.02 eV of its top at X too."], "on_the_method": {"known_error": "We have no test on bands as narrow as its holes', whose masses depend strongly on the functional, and whose real carriers often hop as small polarons."}}, "run_times": {"this_property": ["r²SCAN single point with band energies, 4 runs (10 atoms, 4×4×4 k-mesh): from 6 s (bands at 43 k-points) to 12 s (bands at 20 k-points) on 4 vCPUs, summing to 36 s.", "r²SCAN single point with band energies, 2 runs (10 atoms, 4×4×4 k-mesh, bands at 320 k-points): 5 to 22 s each on 16 vCPUs.", "BoltzTraP2, band interpolation and Boltzmann transport (10 atoms, 4 bands, 186 irreducible k-points): 8 s on 4 vCPUs (AMD EPYC).", "Together these used 10 vCPU-minutes."]}}